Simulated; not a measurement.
{"film": "amorphous In–Ga oxide (In:Ga = 1:1)", "defect": "none", "method": "Plane-wave PAW DFT in VASP 6.6.1, with the potentials In_d, Ga_d_GW, Zn, O and H, at 450 eV, in a periodic amorphous cell of about 72 metal atoms, made self-consistent at the one k-point (¼, ¼, ¼). Each run begins with a rough one in PBEsol, which in a charged cell gives a BRMIX warning, as it starts from neutral atoms. Every run is a single point at a structure that r²SCAN relaxed in our DFT code, in a cell that a learned potential had quenched. The O K edge is the absorption of X-rays by one O's 1s electron, in the dipole approximation, as the mean of three polarisations. The cell is made self-consistent, without spin, with a whole 1s electron or half of one taken from that O and from the cell, in the meta-GGA r²SCAN or LAK. With that density held, the empty levels are found at four special k-points. A line's energy is its level, plus the cost in total energy of the whole hole in the same functional, plus one constant for each method, which puts crystalline ZnO's highest peak at 537.6 eV, the median of seven published spectra, which span 1.1 eV. Lines are Gaussians, 1 eV wide at half height, and there are no vibrations or excitations of a second electron. Everything is for 528 to 548 eV. The edge is where the cross-section first reaches 0.25 Mb, the mean energy is weighted by it, and a peak is a maximum that stands out by 3% of the highest. An initial-state shift is the depth of r²SCAN's 1s level with no hole, less the mean in the perfect cell. The O were drawn at random. In, Ga and Zn count as bonded to O within 2.65, 2.35 and 2.5 Å, and to H within 2.45, 2.2 and 2.25, and H to O within 1.3.", "film's_making": "The film is modelled by 8 cubic, periodic and stoichiometric cells of 180 atoms, with no surface and no hydrogen of their own. A learned potential cooled each from a melt, at 10 K/ps from 1,900 to 700 K, at no pressure. r²SCAN relaxed the cells to zero pressure, though a cube keeps a shear stress of about 1 GPa, and aged them: it put a vacancy (neutral, and +2) or a proton at each O, or a hydride beside each metal atom, relaxed, undid that and relaxed again, and kept any form that was over 0.04 eV lower with no O–O or metal–metal bond. A wider search can still find lower ones. A sputtered or ALD film isn't made so, and its structure may differ.", "known_errors": "At three sites in r²SCAN with a whole hole, a 3×3×3 mesh in place of the four k-points changed the cross-section by 1% on average, and moved the edge and peaks by at most 0.1 eV, though a faint peak can come or go. No larger cell was tried, and no second code has repeated a spectrum.", "lab_check": "Six measured peaks of crystalline β-Ga₂O₃, In₂O₃ and Mg(OH)₂ were compared with our nearest ones. On the scale that we had fixed beforehand, from the highest peaks of ZnO and MgO, r²SCAN's with a whole hole were 1.0 eV off on average, or 30% of the peaks' spacing, which misses our bar of 15%. That matched different peaks of MgO, so after seeing the spectra we set the scale here on ZnO alone. On it the miss is 0.5 eV (15%) with a whole hole in either functional, which is no fresh test. Half a hole does as well on the oxides, but gives no separate first peak in the hydroxide. The heights weren't checked, and we found no measured spectrum of a film like these or of a defect.", "summary_of": "O K edges", "density_g/cm³": 6.02, "cells": 8, "the edge of an O drawn at random, in eV": {"values": 64, "mean": {"r²SCAN, whole hole": 532.1, "r²SCAN, half a hole": 532.03, "LAK, whole hole": 532.06}, "standard_deviation": {"r²SCAN, whole hole": 0.47, "r²SCAN, half a hole": 0.52, "LAK, whole hole": 0.48}, "least": {"r²SCAN, whole hole": 530.98, "r²SCAN, half a hole": 530.78, "LAK, whole hole": 530.95}, "most": {"r²SCAN, whole hole": 533.13, "r²SCAN, half a hole": 533.13, "LAK, whole hole": 533.08}, "mean_by_the_atom's_neighbours,_or_for_a_hydroxyl's_H_by_its_O's": {"In2Ga (15 values)": {"r²SCAN, whole hole": 531.85, "r²SCAN, half a hole": 531.76, "LAK, whole hole": 531.82}, "In2Ga2 (12 values)": {"r²SCAN, whole hole": 532.36, "r²SCAN, half a hole": 532.27, "LAK, whole hole": 532.32}, "In3 (7 values)": {"r²SCAN, whole hole": 531.41, "r²SCAN, half a hole": 531.28, "LAK, whole hole": 531.38}, "In3Ga (6 values)": {"r²SCAN, whole hole": 532.1, "r²SCAN, half a hole": 531.96, "LAK, whole hole": 532.07}, "In4 (3 values)": {"r²SCAN, whole hole": 531.77, "r²SCAN, half a hole": 531.66, "LAK, whole hole": 531.74}, "InGa2 (17 values)": {"r²SCAN, whole hole": 532.34, "r²SCAN, half a hole": 532.34, "LAK, whole hole": 532.3}}}, "the mean energy of an O drawn at random, in eV": {"values": 64, "mean": {"r²SCAN, whole hole": 538.54, "r²SCAN, half a hole": 538.84, "LAK, whole hole": 538.52}, "standard_deviation": {"r²SCAN, whole hole": 0.27, "r²SCAN, half a hole": 0.33, "LAK, whole hole": 0.27}, "least": {"r²SCAN, whole hole": 537.82, "r²SCAN, half a hole": 537.95, "LAK, whole hole": 537.81}, "most": {"r²SCAN, whole hole": 539.03, "r²SCAN, half a hole": 539.42, "LAK, whole hole": 539.05}, "mean_by_the_atom's_neighbours,_or_for_a_hydroxyl's_H_by_its_O's": {"In2Ga (15 values)": {"r²SCAN, whole hole": 538.54, "r²SCAN, half a hole": 538.82, "LAK, whole hole": 538.52}, "In2Ga2 (12 values)": {"r²SCAN, whole hole": 538.64, "r²SCAN, half a hole": 538.98, "LAK, whole hole": 538.64}, "In3 (7 values)": {"r²SCAN, whole hole": 538.17, "r²SCAN, half a hole": 538.34, "LAK, whole hole": 538.16}, "In3Ga (6 values)": {"r²SCAN, whole hole": 538.41, "r²SCAN, half a hole": 538.67, "LAK, whole hole": 538.41}, "In4 (3 values)": {"r²SCAN, whole hole": 538.05, "r²SCAN, half a hole": 538.23, "LAK, whole hole": 538.04}, "InGa2 (17 values)": {"r²SCAN, whole hole": 538.73, "r²SCAN, half a hole": 539.11, "LAK, whole hole": 538.7}}}, "film's_spectrum,_as_the_mean_of_64_O": {"cross-section_in_Mb_at_every_0.5_eV_from_528_eV": {"r²SCAN, whole hole": "0.00 0.00 0.00 0.00 0.00 0.01 0.05 0.12 0.26 0.45 0.67 0.83 0.90 0.91 0.85 0.77 0.73 0.73 0.75 0.78 0.79 0.77 0.73 0.67 0.64 0.60 0.54 0.50 0.45 0.41 0.37 0.34 0.33 0.32 0.31 0.31 0.31 0.32 0.33 0.33 0.34", "r²SCAN, half a hole": "0.00 0.00 0.00 0.00 0.01 0.03 0.08 0.16 0.27 0.44 0.62 0.75 0.83 0.87 0.88 0.85 0.83 0.83 0.86 0.90 0.95 0.96 0.92 0.87 0.83 0.78 0.73 0.67 0.60 0.52 0.47 0.43 0.41 0.39 0.37 0.36 0.37 0.37 0.37 0.38 0.38", "LAK, whole hole": "0.00 0.00 0.00 0.00 0.00 0.02 0.05 0.13 0.27 0.46 0.66 0.81 0.88 0.89 0.84 0.76 0.72 0.71 0.72 0.74 0.75 0.74 0.69 0.64 0.61 0.57 0.53 0.49 0.44 0.41 0.37 0.34 0.32 0.31 0.30 0.30 0.31 0.31 0.32 0.33 0.33"}, "peaks_in_eV_(and_Mb)": {"r²SCAN, whole hole": "534.3 (0.91), 538.0 (0.79)", "r²SCAN, half a hole": "534.9 (0.88), 538.3 (0.96)", "LAK, whole hole": "534.3 (0.90), 538.0 (0.75)"}, "edge_eV": {"r²SCAN, whole hole": 531.98, "r²SCAN, half a hole": 531.91, "LAK, whole hole": 531.95}, "mean_energy_eV": {"r²SCAN, whole hole": 538.54, "r²SCAN, half a hole": 538.85, "LAK, whole hole": 538.52}}}